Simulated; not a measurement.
{"formula": "Na3Y2NpSe6", "space_group": "C2/m", "property": "relaxed structure and formation energy", "method": {"name": "r²SCAN+rVV10", "program": "dft", "known_error": "On compounds of Pa to Cm in our tests, with or without rVV10, it missed over 50 measured formation enthalpies by 0.07 to 0.08 eV per atom and 147 volumes by 2.2% on average."}, "notes": ["A learned potential took the relaxation's first steps, and DFT finished it. No distortion of lower symmetry was looked for, except any that an order of spins or orbitals brings, so the crystal may be unstable against one.", "The values with spin–orbit coupling rest on a further run, with no atom moved and the spins started along c. All the others leave it out. With Pa to Cm we haven't tested the coupling's effect on the formation energy against measurement, and it can differ much between functionals and between programs.", "The hull is built from a list of measured and predicted phases of these elements, in the same method. Most of those were relaxed by a learned potential and then loosely by DFT, which in a few left the potential's cell as it was.", "In our tests the cohesive energies of 22 transition metals missed by 0.4 eV per atom on average, and a compound carries its elements' errors in proportion.", "In our tests the cohesive energies of Th to Cm missed by up to 1 eV per atom.", "A label such as Na1 counts that element's sites, in the structure's order.", "The formation energy is relative to bcc Na, hcp Y (ferromagnetic in r²SCAN+rVV10, unlike the real metal; the moments lower that metal by about 40 meV per Y atom), α-Np and trigonal Se.", "Our list of phases has no other structure of this formula, so none was compared.", "A partly filled 5f shell has several states in r²SCAN, and a calculation can end in one that is up to 0.1 eV per atom above the lowest, with another gap and another ranking of the magnetic orders.", "The moments on neptunium are the spins alone, without the orbital moment, which opposes the spin and is usually as large or larger. The real moments on neptunium, and their order, may be quite different, or they may vanish.", "Neptunium has no stable isotope, so this crystal is radioactive.", "With spin–orbit coupling a gap in r²SCAN+rVV10 is usually too narrow, so it needn't be nearer the real one than the gap without.", "r²SCAN+rVV10 can choose the wrong magnetic order, or give one to a crystal that really has none."], "caution": "Some of these results are doubtful; see the notes after them.", "structure": {"cell": {"a": 7.203, "b": 12.478, "c": 7.259, "beta": 109.33}, "sites": [["Na", "2a", 0, 0, 0], ["Na", "4g", 0, 0.3344, 0], ["Y", "4h", 0, 0.1668, 0.5], ["Np", "2d", 0, 0.5, 0.5], ["Se", "4i", 0.2382, 0, 0.7349], ["Se", "8j", 0.2483, 0.33, 0.7346]], "relaxed_in": "r²SCAN+rVV10", "before_relaxation": {"source": "a calculated one from the Alexandria database", "space_group": "C2/m", "cell": {"a": 7.236, "b": 12.516, "c": 7.403, "beta": 108.95}, "sites": [["Na", "2a", 0, 0, 0], ["Na", "4g", 0, 0.3329, 0], ["Y", "4h", 0, 0.1659, 0.5], ["Np", "2d", 0, 0.5, 0.5], ["Se", "4i", 0.2404, 0, 0.7318], ["Se", "8j", 0.2454, 0.3317, 0.7306]]}}, "values": {"formation_energy_eV_per_atom": -1.905, "energy_above_hull_meV_per_atom": 3, "cohesive_energy_eV_per_atom": 4.67, "band_gap_eV": 1.24, "gap_is_direct": false, "least_direct_gap_eV": 1.26, "density_g_per_cm3": 5.17, "volume_Å3_per_atom": 25.65, "magnetic_order": "antiferromagnetic", "kind_of_order_is_decided_in_this_method": true, "net_moment_μB_per_formula_unit": 0.0, "formation_energy_with_spin_orbit_eV_per_atom": -1.887, "band_gap_with_spin_orbit_eV": 1.02, "dimensions_of_bonding": 3, "is_polar": false, "nearest_neighbours_Å": {"Y–Se": 2.87, "Np–Se": 2.93, "Na–Se": 2.97}, "neighbours": {"Na1": "6 Se (2 at 2.97 and 4 at 3.03 Å) [NaSe₆ octahedron, angles 87 to 93°]", "Na2": "6 Se (2 at 2.98, 2 at 3.02 and 2 at 3.03 Å) [NaSe₆ octahedron, angles 86 to 94°]", "Y": "6 Se at 2.87 Å [YSe₆ octahedron]", "Np": "6 Se at 2.93 Å [NpSe₆ octahedron]", "Se1": "2 Y at 2.87 Å, 1 Np at 2.93 Å and 3 Na (1 at 2.97 and 2 at 3.02 Å)", "Se2": "2 Y at 2.87 Å, 1 Np at 2.93 Å and 3 Na (1 at 2.98 and 2 at 3.03 Å)"}, "lowest_mixture_of_other_formulas": [{"formula": "NaYSe2", "space_group": "R-3m", "share_of_atoms": 0.667, "formation_energy_eV_per_atom": -1.995, "structure_is_from": "the Materials Project"}, {"formula": "NaNpSe2", "space_group": "R-3m", "share_of_atoms": 0.333, "formation_energy_eV_per_atom": -1.734, "structure_is_from": "OQMD"}], "energy_above_that_mixture_meV_per_atom": 3}, "notes_on_the_results": {"notes": ["Through its 6 Se, each Na shares edges with 6 Na, 4 Y and 2 Np, and corners with 4 Y and 2 Np. Through its 6 Se, Y shares edges with 6 Na, 3 Y and 3 Np, and corners with 6 Na. Through its 6 Se, Np shares edges with 6 Na and 6 Y, and corners with 6 Na.", "Its gap is called direct or indirect in the zone of the magnetic cell, which is twice as large as the crystal's primitive cell and folds its bands. r²SCAN puts the filled 5f levels of neptunium too high and the empty ones too low, so the real gap may be much wider than r²SCAN's.", "Its band edges weren't searched for again with spin–orbit coupling, so its gap with that may be too wide."]}, "run_times": {"relaxation_and_ground_state": ["The learned potential PET-OMat, first guess at the structure, which DFT may not use (12 atoms): 7 s on 4 vCPUs (Intel Xeon).", "r²SCAN+rVV10 single point, 4 runs (12 atoms, spin-polarised): from 79 s (40 k-points, light settings) to 1.8 min (32 k-points) on 4 vCPUs (Intel Xeon), summing to 6.7 min.", "r²SCAN+rVV10 single point, 10 runs (spin-polarised): from 23 s (12 atoms, 48 k-points, light settings) to 2.0 min (24 atoms, 75 k-points) on 16 vCPUs (Intel Xeon), summing to 8.7 min.", "r²SCAN+rVV10 relaxation (12 atoms, 63 k-points, spin-polarised, 6 steps): 3.5 min on 16 vCPUs (Intel Xeon).", "r²SCAN+rVV10 single point with band energies, 3 runs (24 atoms, spin-polarised): from 30 s (12 k-points, bands at 9 k-points) to 4.2 min (75 k-points, bands at 53 k-points) on 16 vCPUs, summing to 6.0 min.", "r²SCAN+rVV10+SOC single point with band energies (24 atoms, 12 k-points, bands at 9 k-points): 39 min on 16 vCPUs (Intel Xeon).", "Together these used 16 vCPU-hours."]}}